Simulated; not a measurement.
{"formula": "CuAg4Zn5", "space_group": "P4/mmm", "property": "orbital make-up of the electronic states", "method": {"name": "r²SCAN, with Löwdin's projections of the states", "program": "our DFT code", "known_error": "In our tests on 61 crystals, our DFT code and VASP agreed within 0.05 eV on a centre and 1 point on a share nine times in ten, but another choice of orbitals often changes a share by 10 to 60% of itself, and typically moves a centre by 0.1 eV, or by 0.3 for an early metal's d and 0.7 for a metal's p."}, "notes": ["Our DFT code projects the states on free atoms' orbitals, made orthogonal by Löwdin's method, and our own script averages over energy, so counts and shares are approximate.", "A shell's centre is the mean energy of the middle 80% of its filled states, over all its element's atoms, and its marks are the means around their 10% and 90% points. Its count includes its share of the bonds, so a formally empty shell has one too.", "In our tests against measurement (in arXiv:1505.05245 and arXiv:2007.11150), r²SCAN put the d states of Zn and Cd 1.6 to 3.2 eV too high.", "Energies are from the Fermi level, and states are counted down to −12 eV, or −17 for Zn 3d. A shell may have gaps between its marks, so its centre is a mean and needn't be a level. Weight in a distant band can pull a mark far out, and the centre too.", "Densities of states are of both spins, and are converged to about 5%, except beside narrow peaks and in dips. Those at the Fermi level are averaged over about 0.1 eV, so beside a steep edge they take in its tail."], "caution": "Some of these results are doubtful; see the notes after them.", "structure": {"cell": {"a": 2.975, "c": 16.826}, "sites": [["Cu", "1a", 0, 0, 0], ["Ag", "2g", 0, 0, 0.1877], ["Ag", "2g", 0, 0, 0.3961], ["Zn", "1d", 0.5, 0.5, 0.5], ["Zn", "2h", 0.5, 0.5, 0.0833], ["Zn", "2h", 0.5, 0.5, 0.2917]], "relaxed_in": "r²SCAN", "starting_structure": "a calculated one from the Alexandria database"}, "values": {"filled_shells": {"Cu 3d": {"electrons_per_atom": 9.8, "centre_eV": -3.42, "lower_mark_eV": -4.6, "upper_mark_eV": -2.7}, "Ag 4d": {"electrons_per_atom": 9.9, "centre_eV": -5.42, "lower_mark_eV": -7.0, "upper_mark_eV": -4.4}, "Zn 3d": {"electrons_per_atom": 10.0, "centre_eV": -7.83, "lower_mark_eV": -8.2, "upper_mark_eV": -7.0}}, "states_at_the_fermi_level_per_eV_per_atom": 0.25, "mean_states_per_eV_per_atom_in_ranges_from_the_fermi_level": {"−1.5 to 0 eV": 0.27, "−0.3 to 0 eV": 0.24, "0 to 0.3 eV": 0.23, "0 to 1.5 eV": 0.2}, "shares_at_the_fermi_level_percent": {"Ag 4d": 6, "Cu 3d": 3, "Zn 3d": 1, "the rest": 90}, "states_at_the_fermi_level_per_eV_per_atom_of_its_element": {"Cu 3d": 0.066, "Ag 4d": 0.036, "Zn 3d": 0.005}}, "ground_state": {"method": "r²SCAN", "program": "our DFT code", "energy_above_hull_meV_per_atom": 22, "magnetic_order": "none"}, "notes_on_the_results": {"notes": ["Within 1.5 eV of the Fermi level the density of states, per eV and atom and averaged over about 0.1 eV, is highest (0.31) at the lower end of that range. Within 1.5 eV of the Fermi level it is lowest (0.16) at +1.30 eV.", "The rest of the states lies in shells that aren't named, such as most elements' outer s, or in no orbital, as between the atoms. At the Fermi level it is so large that the named shells are a poor description. Most metals' empty p shells aren't projected on, so their neighbours' counts and shares take in part of that weight."]}, "run_times": {"this_property": ["Our DFT code, r²SCAN single point with density of states (10 atoms, 432 k-points, 1,936-point k-mesh for the density of states): 19 s on 16 vCPUs (AMD EPYC)."]}}